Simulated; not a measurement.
{"property": "XPS core-level shifts at a defect", "host": "α-Al₂O₃", "formula": "Al2O3", "space_group": "R-3c", "defect": "Hf on a site of Al next to an interstitial O", "symbol": "Hf_Al–O_i(-1)", "charge": -1, "series": ["Core-level shifts of Hf in α-Al₂O₃", "Core-level shifts of the host's atoms around a guest on a site of Al next to an interstitial O in α-Al₂O₃"], "method": "Every value is calculated by DFT, and not measured, in the plane-wave PAW program VASP 6.6.1. The cell has 190 sites, on a lattice from r²SCAN in our DFT code, with one mean-value k-point, a cutoff of 410 eV and the PAW files Al_GW, Hf_sv_GW and O. The start is the lowest state of this charge in an earlier search of many sites, shapes and spins, in r²SCAN and HSE06. Its relaxation is in the meta-GGA r²SCAN, as a closed shell. That state's bonds, charges and core levels are used to choose at most three atoms, within 5.5 Å of the defect. On that structure, r²SCAN, the screened hybrid HSE06 and the GGA PBEsol give each one's binding energy as the difference of two total energies (ΔSCF), without and with a whole core hole. Its electron leaves the cell, the valence electrons relax, and the atoms and the other core electrons are held. The hole has no spin, and there is no spin–orbit coupling. Such an energy holds a constant of the PAW file, so only its shift is given, from a reference in the same supercell. Our own code aligns each cell with the perfect one by its far atoms' core levels, and takes out the potential of a charged defect's images, as Kumagai and Oba's point charges (Phys. Rev. B 89, 195205) in the crystal's calculated static permittivity. Bader charges are from critic2, with the smooth valence density summed in the whole density's basins, so they can differ from all-electron ones. The warm-ups start from neutral atoms' density, which in a charged cell draws a harmless warning from VASP's mixer (BRMIX).", "definitions": "A positive shift is to a higher binding energy. It's that between two peaks of one sample, with one Fermi level, in the limit of few defects. A defect that moves the Fermi level also moves all the peaks together, which isn't counted. A charged defect's own potential is counted, with no screening by free carriers or by a nearby defect of the other sign. The initial-state part is from the Kohn–Sham core level in the ground state, and the screening part is the rest, which is negative where the electrons screen the hole better than at the reference. The final state is the one that an SCF with a closed shell reached, and there are no satellites, widths or intensities. Few atoms lie beside a dilute defect, so a shift doesn't show that its peak could be seen. A small v is a vacancy.", "lab_check": "This method missed its lab check, whose mark was a mean miss of 25%. On 36 shifts of a host's atom with one or two known bonds changed, r²SCAN's mean miss was 0.63 eV, or 56% of the measured shifts' mean size (59% in HSE06 and 52% in PBEsol). Of the 34 that were measured at 0.3 eV or more, it gave 33 the right sign and 1 almost no shift, but it gave the smaller shift of Si–H in silicon the wrong sign. All are lines of O, C, Si, Ge or As, so no metal's line was checked, and none was measured at a lone defect in a bulk crystal. They are of the same bond at a surface, at an interface or in a film, where its strain, screening and charge differ. Our shift was too large in 13 of the 14 where our defect was charged (mostly O–H), and too small in 15 of the 22 where it was neutral. On 6 shifts between two forms of a guest, mostly in heavily doped or implanted samples, r²SCAN's mean miss was 2.55 eV (89%), with every sign right. Most of that miss is from two shifts in SiO₂ between forms of opposite charge, which it made about 2.5 times too large.", "known_error": "In our tests in r²SCAN, a cell about twice as large moved 35 shifts at 16 charged defects by a mean 0.02 eV (1.5% of their mean size) and at most 0.08, and 12 shifts at 6 neutral ones by a mean 0.04 eV (6%) and at most 0.15, at a deep defect in silicon. A cutoff of 600 eV with harder PAW files for the light elements moved 20 shifts by a mean 0.01 eV (0.7%). Like atoms' core levels in the perfect cells differ by up to 0.04 eV, and mostly by under 0.01, so a shift of under 0.1 eV means little. Searching 61 defects again, with three times the random moves, found a lower state at 7 of their 183 stable charges (4%).", "notes": ["In our tests on a few gas molecules, this PAW file for Hf, with its frozen core, made Hf 4f shifts from the HfO₂ molecule's line about 0.3 eV (19%) larger than all-electron ΔSCF's in PySCF."], "lines": [{"line": "Hf 4f", "atom": "Hf2", "which": "the defect's own Hf", "neighbours_in_r²SCAN": "7 O at 1.98 to 2.23 Å", "Bader_charge_in_r²SCAN_e": 2.55, "against": "the line of Hf_Al(+1) in the same crystal", "shift_eV": {"r²SCAN": -1.71, "HSE06": -1.71, "PBEsol": -1.66}, "agreement_between_methods": "The three methods agree on the sign. They span 0.05 eV, or 3% of their mean size.", "parts_in_r²SCAN_eV": {"initial_state": -1.6, "screening": -0.11}, "alignment_and_images_included_in_r²SCAN_eV": -0.6, "reference_sites_in_r²SCAN": [{"neighbours": "6 O at 1.97 to 2.12 Å", "Bader_charge_e": 2.6}]}, {"line": "O 1s", "atom": "O1", "which": "part of the defect itself, on no site of O's own or sharing one", "neighbours_in_r²SCAN": "3 Al at 1.87 to 2.01 Å, 1 Hf at 1.98 Å and 4 O at 2.14 to 2.42 Å", "Bader_charge_in_r²SCAN_e": -1.51, "against": "the line of O in the perfect crystal", "shift_eV": {"r²SCAN": -1.86, "HSE06": -1.82, "PBEsol": -1.74}, "agreement_between_methods": "The three methods agree on the sign. They span 0.12 eV, or 7% of their mean size.", "parts_in_r²SCAN_eV": {"initial_state": -1.56, "screening": -0.3}, "alignment_and_images_included_in_r²SCAN_eV": -0.17, "reference_sites_in_r²SCAN": [{"neighbours": "4 Al at 1.86 to 1.97 Å", "Bader_charge_e": -1.67}]}, {"line": "O 1s", "atom": "O5", "which": "of the O at and around the defect, the one with the largest initial-state shift, which is on or near a site of its own, 2.0 Å from the nearest part of the defect", "neighbours_in_r²SCAN": "2 Al at 1.79 to 1.83 Å, 1 Hf at 1.99 Å and 2 O at 2.16 to 2.21 Å", "Bader_charge_in_r²SCAN_e": -1.5, "against": "the line of O in the perfect crystal", "shift_eV": {"r²SCAN": -1.98, "HSE06": -1.93, "PBEsol": -1.87}, "agreement_between_methods": "The three methods agree on the sign. They span 0.11 eV, or 6% of their mean size.", "parts_in_r²SCAN_eV": {"initial_state": -1.77, "screening": -0.21}, "alignment_and_images_included_in_r²SCAN_eV": -0.17, "reference_sites_in_r²SCAN": [{"neighbours": "4 Al at 1.86 to 1.97 Å", "Bader_charge_e": -1.67}]}], "structure_in_r²SCAN": {"shape": "One O lies between the sites, with 3 Al at 1.87 to 2.01 Å, 1 Hf at 1.98 Å and 4 O at 2.14 to 2.42 Å. One Hf lies on a 6-fold site of Al, with 7 O at 1.98 to 2.23 Å. Those two atoms are 1.98 Å apart. Of the host's other atoms, these have drawn apart: Al–O from 1.97 to 2.63 Å.", "largest_force_eV_per_Å": 0.02, "triplet_above_the_closed_shell_at_this_structure_and_k_point_eV": 5.74, "nearest_and_most_shifted_atoms": {"columns": "atom, x, y and z (Å from the defect's middle), Bader charge (e), and initial-state shift (eV; Al 2p, Hf 4f and O 1s) from its own site in the perfect crystal, or for one of the defect's own atoms from its reference", "rows": ["O1 0.214 0.340 -0.902 -1.51 -1.56", "Hf2 -0.213 -0.340 0.903 +2.55 -1.60", "Al3 -0.234 -0.349 -2.577 +2.52 -0.30", "Al4 2.052 0.833 -1.192 +2.51 -0.12", "O5 0.578 1.484 0.891 -1.50 -1.77", "Al6 -0.224 2.269 -0.554 +2.52 -0.20", "O7 -2.122 -0.337 0.205 -1.56 -0.12", "O8 0.546 -2.089 0.175 -1.57 -0.14", "O9 1.229 -0.408 2.483 -1.59 -0.19", "O10 1.606 -0.716 -2.143 -1.66 -1.03", "O11 -1.145 0.803 2.523 -1.60 -0.39", "O12 -1.339 1.133 -2.240 -1.65 -1.53", "O13 -1.011 -1.763 2.422 -1.61 -0.25", "O14 1.165 2.315 -1.923 -1.67 -0.26", "O15 -1.204 -1.817 -1.928 -1.68 -0.19", "O16 2.724 -0.324 0.211 -1.68 -0.01", "O17 1.495 2.526 2.611 -1.66 -0.76", "Al18 2.098 -1.875 -3.387 +2.50 -0.69", "O19 0.441 -1.745 -4.150 -1.67 -0.64", "O20 -1.777 -0.475 -4.173 -1.66 -0.73"]}, "references": {"Hf_Al(+1)": "One Hf lies on a 6-fold site of Al, with 6 O at 1.97 to 2.12 Å."}, "primitive_cell_Å": ["-4.7596 0.0000 0.0000", "2.3798 -4.1219 0.0000", "-2.3798 1.3740 4.3321"], "supercell_matrix": [[-2, -3, -1], [0, 2, -1], [3, 0, -1]], "nearest_image_Å": 12.7}, "run_times": ["r²SCAN relaxation in VASP, with core levels and a triplet's single point, 2 runs (190 to 191 atoms): 534 to 558 s each on 16 vCPUs (AMD EPYC, Intel Xeon).", "r²SCAN relaxation of the perfect cell in VASP, with core levels and Bader charges (190 atoms): 284 s on 16 vCPUs (AMD EPYC).", "r²SCAN single point in VASP, and its Bader charges in critic2, 3 runs (190 to 191 atoms): 226 to 416 s each on 16 vCPUs (AMD EPYC).", "r²SCAN single points without a core hole and with each, in VASP, from a semilocal warm-up, 3 runs (190 to 191 atoms): 305 to 1,547 s each on 16 vCPUs (AMD EPYC, Intel Xeon).", "HSE06 single point without a core hole, in VASP, from a semilocal warm-up, 3 runs (190 to 191 atoms): 979 to 1,500 s each on 16 vCPUs (AMD EPYC).", "HSE06 single point with a core hole, in VASP, from a semilocal warm-up, 5 runs (190 to 191 atoms): 1,090 to 1,509 s each on 16 vCPUs (AMD EPYC, Intel Xeon).", "PBEsol single points without a core hole and with each, in VASP, from a semilocal warm-up, 3 runs (190 to 191 atoms): 247 to 756 s each on 16 vCPUs (AMD EPYC, Intel Xeon).", "PBEsol single point without a core hole, in VASP, from a semilocal warm-up (190 atoms): 63 s on 16 vCPUs (Intel Xeon)."]}